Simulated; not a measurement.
{"material": "Bi(0001) on MgWO₄(−111) (wolframite structure)", "family": "metal films on oxides and halides", "design": {"metal": "Bi(0001)", "substrate": "MgWO4(-111)"}, "interface": "Bi(0001) on MgWO₄(−111) (wolframite structure)", "metal_structure": "α-arsenic", "model": "A clean film on a clean face, at 0 K. It is strained to a common cell with at least six of its atoms to a layer, and never to a smaller one or a multiple of that, even where the two lattices match, so it usually meets the face at many different sites. The work of adhesion is the work to part them, or twice the metal's surface energy if that is less. The contact angle follows from it by the Young–Dupré equation.", "method": "r²SCAN+rVV10 with PAW at 450 eV, in the DFT code. The learned potential PET-MAD searched for the face's reconstruction and the film's placing, and DFT relaxed the lowest that it found, with the ceramic's lower half held and the film's outer layers rigid. There is no dipole correction. Each material's crystal and surface energy, and an insulator's band edges, were calculated once beforehand, and aren't among this design's timed runs.", "check_against_measurements": {"summary": "The work of adhesion was compared with published wetting, mostly read at second hand (Harding 1970, Ogino 1973, Li 1992, Gladkikh 2015, and others). Nearly all is of liquid drops, whose works were divided by 0.78, the median ratio of the liquids' measured tensions to the calculated surface energies. On 46 pairs, changes were 0.73 J/m² off, against 0.84 for predicting none, but changes of substrate alone were no better than predicting none, and Fe, Co and Ni on silica came out about 1 J/m² too low. So the least change is supported only for a change of metal. A single contact angle, fitted to all pairs, does better, at 0.60. Pairs that reacted in the laboratory were left out, though some are allowed here, such as Ti on MgO. The angle was not scored, and the height and the barrier are unchecked. Three pairs that were found later, on Y₂O₃ and BaTiO₃, were missed by 0.4 to 0.6 J/m², and leave those figures nearly as they are. Only 16 of the listed crystals were compared, so the rest are unchecked, as are films of Sb, Bi and compounds.", "properties": {"work of adhesion": {"bar": "missed, with an error in a change of 0.73 J/m² where at most 0.45 was allowed, and 73% of signs right where 80% were needed", "least_change_taken_as_resolved": "0.8 J/m²"}}, "failed": {"a work of adhesion's change between two substrates": "an error in a change of 0.68 J/m², against a bar of 0.45 and 0.60 for predicting no change"}}, "known_limit": "The work to part is the strained film's, while the metal's surface energy is the unstrained one. The contact angle, the cap on the work of adhesion and any interface energy therefore mix the two, and may be biased where the strain changes the film's area by over 5%, as it does in this cell. The size of that bias wasn't calculated.", "warnings": ["To fit the cell, the film is strained by over 7% in one direction, far more than a thick film would hold. The work to part is that strained film's, while the metal's surface energy, which sets the contact angle and caps the work of adhesion, is the unstrained one.", "A barrier below about 1 eV may be no barrier at all, since r²SCAN's Fermi level stops near its own conduction edge, which lies up to 0.8 eV below HSE06's.", "There is no Hubbard U, and no spin unless the metal is a magnet, so electrons that pass to the oxide's cations are poorly described.", "There is no spin–orbit coupling, which weakens the bonds of metallic bismuth, and lowers the conduction edge of a compound of lead or bismuth."], "work_of_adhesion_J_per_m2": 0.3, "work_to_part_J_per_m2": 0.3, "work_to_part_before_sides_relax_J_per_m2": 0.32, "work_to_part_by_PET_MAD_J_per_m2": 0.13, "given_back_as_sides_relax_J_per_m2": {"film": 0.01, "ceramic": 0.02}, "contact_angle_degrees": 92, "metal_surface_energy_J_per_m2": 0.31, "ceramic_surface_energy_mean_of_both_faces_J_per_m2": 1.1, "first_layer_above_highest_ceramic_atom_angstrom": 2.25, "first_layer_to_nearest_ceramic_atom": {"Bi–O": {"least_angstrom": 2.88, "mean_angstrom": 3.15, "film_atoms": 8, "film_atoms_near_the_least": 5, "near_means_within_angstrom": 0.35}, "Bi–Mg": {"least_angstrom": 3.35, "mean_angstrom": 4.07, "film_atoms": 8, "film_atoms_near_the_least": 2, "near_means_within_angstrom": 0.35}, "Bi–W": {"least_angstrom": 3.8, "mean_angstrom": 4.28, "film_atoms": 8, "film_atoms_near_the_least": 3, "near_means_within_angstrom": 0.35}}, "in_the_top_angstrom_of_a_cell_of_the_bare_face": "5 O and 1 Mg", "area_angstrom2": 133.7, "film_principal_strains": [0.0273, -0.0809], "angle_as_laid_between_film_shortest_in_plane_bond_and_face_shortest_repeat_degrees": 21.2, "k_mesh": [4, 2, 1], "electron_barrier_with_HSE06_edges_eV": 0.44, "ceramic_HSE06_gap_on_its_mesh_eV": 4.88, "barrier_range_over_the_middle_atoms_eV": 1.1, "barrier_definition": "The bulk's HSE06 conduction edge, lined up on the electrostatic potential at the slab's middle atoms, less the slab's r²SCAN+rVV10 Fermi level. The range is the span of those atoms' line-ups. That span is between single sites of a thin, relaxed slab, and isn't the mean's error. In 173 test designs the innermost atoms alone moved the mean by at most about 0.25 eV.", "bulk_HSE06_and_r2SCAN_edges_seconds_on_16_CPUs": 31, "crystals": ["MgWO₄ is indexed in P2/c, with a = 4.668 Å, b = 5.663 Å, c = 4.911 Å, β = 90.5°, as DFT relaxed it. It started from the Crystallography Open Database's entry 9013903, which PET-MAD relaxed first.", "Bi is indexed in R-3m, with a = 4.521 Å, c = 12.034 Å, as DFT relaxed it. It started from the Crystallography Open Database's entry 9009658, which PET-MAD relaxed first."], "structure_relaxed_by_PET_MAD": {"cell_angstrom": [[3.202, 6.604, 0.0], [-17.041, 6.604, 0.0], [0.0, 0.0, 32.123]], "elements": ["O", "O", "O", "O", "O", "O", "O", "O", "O", "Mg", "Mg", "Mg", "W", "W", "W", "O", "O", "O", "O", "O", "O", "W", "W", "W", "Mg", "Mg", "Mg", "O", "O", "O", "O", "O", "O", "O", "O", "O", "O", "O", "O", "O", "O", "O", "O", "O", "O", "Mg", "Mg", "Mg", "W", "W", "W", "O", "O", "O", "O", "O", "O", "W", "W", "W", "Mg", "Mg", "Mg", "O", "O", "O", "O", "O", "O", "O", "O", "O", "O", "O", "O", "O", "O", "O", "O", "O", "O", "Mg", "Mg", "Mg", "W", "W", "W", "O", "O", "O", "O", "O", "O", "W", "W", "W", "Mg", "Mg", "Mg", "O", "O", "O", "O", "O", "O", "O", "O", "O", "Bi", "Bi", "Bi", "Bi", "Bi", "Bi", "Bi", "Bi", "Bi", "Bi", "Bi", "Bi", "Bi", "Bi", "Bi", "Bi", "Bi", "Bi", "Bi", "Bi", "Bi", "Bi", "Bi", "Bi", "Bi", "Bi", "Bi", "Bi", "Bi", "Bi", "Bi", "Bi", "Bi", "Bi", "Bi", "Bi", "Bi", "Bi", "Bi", "Bi", "Bi", "Bi", "Bi", "Bi", "Bi", "Bi", "Bi", "Bi"], "positions_angstrom": [[-4.333, 5.964, 5.558], [2.415, 5.964, 5.558], [-11.081, 5.964, 5.558], [-8.524, 5.843, 5.5], [-1.776, 5.843, 5.5], [-12.07, 12.447, 5.5], [-6.114, 7.992, 5.835], [-2.568, 1.388, 5.835], [-12.862, 7.992, 5.835], [-8.046, 7.885, 6.33], [-1.298, 7.885, 6.33], [-14.794, 7.885, 6.33], [-9.561, 4.795, 6.505], [-2.814, 4.795, 6.505], [-13.107, 11.399, 6.505], [-3.288, 8.4, 6.384], [0.258, 1.796, 6.384], [-10.036, 8.4, 6.384], [-7.716, 10.109, 6.311], [-4.17, 3.505, 6.311], [-14.464, 10.109, 6.311], [-4.747, 7.306, 6.677], [-1.201, 0.702, 6.677], [-11.494, 7.306, 6.677], [-6.141, 3.83, 6.902], [0.606, 3.83, 6.902], [-9.687, 10.434, 6.902], [-8.216, 3.82, 7.237], [-1.468, 3.82, 7.237], [-11.762, 10.424, 7.237], [-6.013, 5.784, 7.54], [0.734, 5.784, 7.54], [-12.761, 5.784, 7.54], [-10.007, 5.909, 7.842], [-3.259, 5.909, 7.842], [-13.553, 12.513, 7.842], [-7.768, 7.702, 8.379], [-1.02, 7.702, 8.379], [-14.516, 7.702, 8.379], [-5.078, 7.808, 8.526], [-1.533, 1.204, 8.526], [-11.826, 7.808, 8.526], [-5.964, 3.157, 8.833], [0.784, 3.157, 8.833], [-9.509, 9.761, 8.833], [-7.978, 3.1, 9.286], [-1.23, 3.1, 9.286], [-11.524, 9.704, 9.286], [-6.377, 6.345, 9.321], [0.371, 6.345, 9.321], [-13.125, 6.345, 9.321], [-6.79, 10.131, 9.45], [-3.245, 3.527, 9.45], [-13.538, 10.131, 9.45], [-7.736, 5.211, 9.581], [-0.989, 5.211, 9.581], [-11.282, 11.815, 9.581], [-8.149, 8.989, 9.716], [-4.604, 2.384, 9.716], [-14.899, 8.988, 9.717], [-9.739, 5.681, 9.814], [-2.99, 5.679, 9.814], [-13.285, 12.288, 9.817], [-5.029, 5.599, 10.252], [1.718, 5.604, 10.258], [-11.776, 5.604, 10.257], [-9.489, 7.571, 10.554], [-2.734, 7.568, 10.551], [-16.233, 7.576, 10.558], [-6.801, 7.631, 10.665], [-0.05, 7.636, 10.658], [-13.547, 7.636, 10.658], [-4.633, 9.402, 11.296], [-1.092, 2.804, 11.311], [-11.398, 9.404, 11.314], [-8.504, 9.579, 11.511], [-4.962, 2.974, 11.514], [-15.257, 9.583, 11.516], [-9.486, 5.001, 11.785], [-2.736, 5.004, 11.788], [-13.036, 11.608, 11.792], [-4.766, 4.901, 12.132], [1.976, 4.904, 12.14], [-11.514, 4.9, 12.138], [-3.051, 8.066, 12.386], [0.497, 1.475, 12.395], [-9.8, 8.073, 12.385], [-6.734, 5.272, 12.703], [0.013, 5.283, 12.71], [-10.273, 11.895, 12.685], [-4.503, 6.966, 12.722], [2.246, 6.978, 12.736], [-11.251, 6.979, 12.74], [-8.142, 4.065, 12.567], [-1.396, 4.072, 12.582], [-11.681, 10.69, 12.578], [-6.519, 7.268, 12.609], [0.234, 7.276, 12.585], [-13.258, 7.278, 12.585], [-8.411, 7.378, 13.218], [-1.651, 7.39, 13.218], [-15.142, 7.392, 13.214], [-5.89, 10.011, 13.881], [-2.352, 3.426, 13.898], [-12.598, 10.077, 13.933], [-6.623, 2.821, 13.503], [0.129, 2.831, 13.518], [-10.144, 9.449, 13.494], [-1.222, 1.585, 16.508], [2.494, 4.095, 16.492], [-5.442, 3.267, 16.471], [-1.718, 5.714, 16.535], [-9.78, 4.968, 16.545], [-5.997, 7.386, 16.459], [-13.978, 6.554, 16.552], [-10.296, 8.977, 16.546], [-2.868, 3.483, 18.171], [0.856, 5.973, 18.215], [-7.122, 5.156, 18.135], [-3.401, 7.648, 18.124], [-11.436, 6.804, 18.293], [-7.656, 9.266, 18.136], [1.374, 1.86, 18.156], [-11.951, 10.915, 18.158], [-0.615, 3.649, 20.999], [-0.086, -0.479, 20.999], [-4.875, 5.3, 20.999], [-4.346, 1.172, 20.999], [-9.136, 6.951, 20.999], [-8.606, 2.823, 20.999], [-13.396, 8.602, 20.999], [-12.867, 4.474, 20.999], [-1.682, 1.448, 22.612], [2.049, 3.924, 22.612], [-5.942, 3.098, 22.612], [-2.211, 5.575, 22.612], [-10.203, 4.75, 22.612], [-6.472, 7.226, 22.612], [-14.463, 6.4, 22.612], [-10.732, 8.877, 22.612], [-3.279, 3.374, 25.01], [0.453, 5.85, 25.01], [-7.539, 5.025, 25.01], [-3.808, 7.501, 25.01], [-11.799, 6.676, 25.01], [-8.068, 9.152, 25.01], [0.982, 1.723, 25.01], [-12.328, 10.803, 25.01], [-0.615, 3.649, 26.623], [-0.086, -0.479, 26.623], [-4.875, 5.3, 26.623], [-4.346, 1.172, 26.623], [-9.136, 6.951, 26.623], [-8.606, 2.823, 26.623], [-13.396, 8.602, 26.623], [-12.867, 4.474, 26.623]]}, "structure_relaxed_by_DFT": {"cell_angstrom": [[3.202, 6.604, 0.0], [-17.041, 6.604, 0.0], [0.0, 0.0, 32.123]], "elements": ["O", "O", "O", "O", "O", "O", "O", "O", "O", "Mg", "Mg", "Mg", "W", "W", "W", "O", "O", "O", "O", "O", "O", "W", "W", "W", "Mg", "Mg", "Mg", "O", "O", "O", "O", "O", "O", "O", "O", "O", "O", "O", "O", "O", "O", "O", "O", "O", "O", "Mg", "Mg", "Mg", "W", "W", "W", "O", "O", "O", "O", "O", "O", "W", "W", "W", "Mg", "Mg", "Mg", "O", "O", "O", "O", "O", "O", "O", "O", "O", "O", "O", "O", "O", "O", "O", "O", "O", "O", "Mg", "Mg", "Mg", "W", "W", "W", "O", "O", "O", "O", "O", "O", "W", "W", "W", "Mg", "Mg", "Mg", "O", "O", "O", "O", "O", "O", "O", "O", "O", "Bi", "Bi", "Bi", "Bi", "Bi", "Bi", "Bi", "Bi", "Bi", "Bi", "Bi", "Bi", "Bi", "Bi", "Bi", "Bi", "Bi", "Bi", "Bi", "Bi", "Bi", "Bi", "Bi", "Bi", "Bi", "Bi", "Bi", "Bi", "Bi", "Bi", "Bi", "Bi", "Bi", "Bi", "Bi", "Bi", "Bi", "Bi", "Bi", "Bi", "Bi", "Bi", "Bi", "Bi", "Bi", "Bi", "Bi", "Bi"], "positions_angstrom": [[-4.333, 5.964, 5.558], [2.415, 5.964, 5.558], [-11.081, 5.964, 5.558], [-8.524, 5.843, 5.5], [-1.776, 5.843, 5.5], [-12.07, 12.447, 5.5], [-6.114, 7.992, 5.835], [-2.568, 1.388, 5.835], [-12.862, 7.992, 5.835], [-8.046, 7.885, 6.33], [-1.298, 7.885, 6.33], [-14.794, 7.885, 6.33], [-9.561, 4.795, 6.505], [-2.814, 4.795, 6.505], [-13.107, 11.399, 6.505], [-3.288, 8.4, 6.384], [0.258, 1.796, 6.384], [-10.036, 8.4, 6.384], [-7.716, 10.109, 6.311], [-4.17, 3.505, 6.311], [-14.464, 10.109, 6.311], [-4.747, 7.306, 6.677], [-1.201, 0.702, 6.677], [-11.494, 7.306, 6.677], [-6.141, 3.83, 6.902], [0.606, 3.83, 6.902], [-9.687, 10.434, 6.902], [-8.216, 3.82, 7.237], [-1.468, 3.82, 7.237], [-11.762, 10.424, 7.237], [-6.013, 5.784, 7.54], [0.734, 5.784, 7.54], [-12.761, 5.784, 7.54], [-10.007, 5.909, 7.842], [-3.259, 5.909, 7.842], [-13.553, 12.513, 7.842], [-7.768, 7.702, 8.379], [-1.02, 7.702, 8.379], [-14.516, 7.702, 8.379], [-5.078, 7.808, 8.526], [-1.533, 1.204, 8.526], [-11.826, 7.808, 8.526], [-5.964, 3.157, 8.833], [0.784, 3.157, 8.833], [-9.509, 9.761, 8.833], [-7.978, 3.1, 9.286], [-1.23, 3.1, 9.286], [-11.524, 9.704, 9.286], [-6.377, 6.345, 9.321], [0.371, 6.345, 9.321], [-13.125, 6.345, 9.321], [-6.79, 10.131, 9.45], [-3.245, 3.527, 9.45], [-13.538, 10.131, 9.45], [-7.736, 5.211, 9.581], [-0.989, 5.211, 9.581], [-11.282, 11.815, 9.581], [-8.151, 8.984, 9.716], [-4.609, 2.377, 9.723], [-14.903, 8.988, 9.724], [-9.743, 5.662, 9.835], [-2.994, 5.648, 9.846], [-13.295, 12.272, 9.845], [-5.039, 5.578, 10.24], [1.711, 5.587, 10.241], [-11.784, 5.59, 10.245], [-9.486, 7.555, 10.511], [-2.726, 7.54, 10.514], [-16.221, 7.564, 10.527], [-6.791, 7.625, 10.669], [-0.029, 7.643, 10.659], [-13.536, 7.634, 10.656], [-4.578, 9.417, 11.22], [-0.952, 2.883, 11.229], [-11.373, 9.41, 11.26], [-8.516, 9.564, 11.488], [-5.0, 2.956, 11.498], [-15.256, 9.582, 11.51], [-9.516, 4.955, 11.782], [-2.776, 4.949, 11.828], [-13.069, 11.569, 11.793], [-4.832, 4.88, 12.165], [1.896, 4.928, 12.181], [-11.544, 4.884, 12.167], [-3.082, 8.043, 12.347], [0.488, 1.493, 12.365], [-9.821, 8.07, 12.341], [-6.808, 5.238, 12.734], [-0.071, 5.276, 12.721], [-10.305, 11.893, 12.671], [-4.519, 6.934, 12.659], [2.252, 6.99, 12.659], [-11.269, 6.982, 12.691], [-8.185, 3.977, 12.545], [-1.438, 3.979, 12.582], [-11.695, 10.658, 12.551], [-6.537, 7.311, 12.714], [0.237, 7.468, 12.71], [-13.274, 7.288, 12.633], [-8.468, 7.356, 13.191], [-1.706, 7.389, 13.21], [-15.171, 7.401, 13.192], [-6.025, 9.679, 13.656], [-2.521, 2.861, 13.493], [-12.604, 9.922, 13.85], [-6.701, 2.779, 13.485], [0.081, 2.82, 13.529], [-10.137, 9.459, 13.443], [-1.35, 1.539, 16.145], [2.391, 4.111, 16.018], [-5.441, 3.311, 16.039], [-1.811, 5.594, 16.005], [-9.898, 4.991, 16.113], [-6.114, 7.369, 16.04], [-14.012, 6.52, 16.17], [-10.422, 8.97, 16.266], [-2.943, 3.483, 17.818], [0.71, 5.898, 17.775], [-7.218, 5.125, 17.704], [-3.444, 7.606, 17.562], [-11.519, 6.747, 17.96], [-7.716, 9.28, 17.74], [1.306, 1.857, 17.697], [-12.113, 10.948, 17.785], [-0.629, 3.699, 20.395], [-0.1, -0.429, 20.395], [-4.89, 5.35, 20.395], [-4.36, 1.222, 20.395], [-9.15, 7.001, 20.395], [-8.621, 2.873, 20.395], [-13.41, 8.652, 20.395], [-12.881, 4.524, 20.395], [-1.697, 1.498, 22.008], [2.035, 3.974, 22.008], [-5.957, 3.148, 22.008], [-2.226, 5.625, 22.008], [-10.217, 4.8, 22.008], [-6.486, 7.276, 22.008], [-14.478, 6.45, 22.008], [-10.746, 8.927, 22.008], [-3.293, 3.424, 24.406], [0.438, 5.9, 24.406], [-7.553, 5.075, 24.406], [-3.822, 7.551, 24.406], [-11.814, 6.726, 24.406], [-8.082, 9.202, 24.406], [0.967, 1.773, 24.406], [-12.343, 10.853, 24.406], [-0.629, 3.699, 26.019], [-0.1, -0.429, 26.019], [-4.89, 5.35, 26.019], [-4.36, 1.222, 26.019], [-9.15, 7.001, 26.019], [-8.621, 2.873, 26.019], [-13.41, 8.652, 26.019], [-12.881, 4.524, 26.019]]}, "notes_on_the_results": {"warnings": ["The ceramic's top, from which the height is taken, is at its highest O, and 0.31 Å above the bare face's. Of the atoms in its outer 1 Å, 2 of 15 O have risen by 0.12 to 0.31 Å. The rest have kept their heights within 0.1 Å."]}, "run_times": ["search of a film's placings with PET-MAD (156 atoms): 332 s on 16 vCPUs (AMD EPYC).", "r²SCAN+rVV10 relaxation of a slab, 5 runs (48 to 156 atoms): 47 to 2,870 s each on 16 vCPUs (AMD EPYC).", "r²SCAN+rVV10 levels of a slab (156 atoms): 233 s on 16 vCPUs (AMD EPYC)."]}